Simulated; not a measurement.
{"formula": "RhZn2In", "space_group": "I-4m2", "property": "orbital make-up of the electronic states", "method": {"name": "r²SCAN, with Löwdin's projections of the states", "program": "our DFT code", "known_error": "In our tests on 61 crystals, our DFT code and VASP agreed within 0.05 eV on a centre and 1 point on a share nine times in ten, but another choice of orbitals often changes a share by 10 to 60% of itself, and typically moves a centre by 0.1 eV, or by 0.3 for an early metal's d and 0.7 for a metal's p."}, "notes": ["Our DFT code projects the states on free atoms' orbitals, made orthogonal by Löwdin's method, and our own script averages over energy, so counts and shares are approximate.", "A shell's centre is the mean energy of the middle 80% of its filled states, over all its element's atoms, and its marks are the means around their 10% and 90% points. Its count includes its share of the bonds, so a formally empty shell has one too.", "In our tests against measurement (in arXiv:1505.05245 and arXiv:2007.11150), r²SCAN put the d states of Zn and Cd 1.6 to 3.2 eV too high.", "Energies are from the Fermi level, and states are counted down to −12 eV, or −17 for Zn 3d, In 5s and In 5p. A shell may have gaps between its marks, so its centre is a mean and needn't be a level. Weight in a distant band can pull a mark far out, and the centre too.", "Densities of states are of both spins, and are converged to about 5%, except beside narrow peaks and in dips. Those at the Fermi level are averaged over about 0.1 eV, so beside a steep edge they take in its tail.", "The rest of the states lies in shells that aren't named, such as most elements' outer s, or in no orbital, as between the atoms. Most metals' empty p shells aren't projected on, so their neighbours' counts and shares take in part of that weight.", "These states are calculated without spin–orbit coupling, which would split In 5p."], "values": {"filled_shells": {"Rh 4d": {"electrons_per_atom": 8.7, "centre_eV": -2.37, "lower_mark_eV": -4.3, "upper_mark_eV": -1.0}, "Zn 3d": {"electrons_per_atom": 10.0, "centre_eV": -7.71, "lower_mark_eV": -8.1, "upper_mark_eV": -7.3}, "In 5s": {"electrons_per_atom": 1.4, "centre_eV": -6.68, "lower_mark_eV": -9.6, "upper_mark_eV": -2.3}, "In 5p": {"electrons_per_atom": 3.0, "centre_eV": -3.94, "lower_mark_eV": -8.0, "upper_mark_eV": -0.8}}, "states_at_the_fermi_level_per_eV_per_atom": 0.28, "mean_states_per_eV_per_atom_in_ranges_from_the_fermi_level": {"−1.5 to 0 eV": 0.48, "−0.3 to 0 eV": 0.34, "0 to 0.3 eV": 0.26, "0 to 1.5 eV": 0.24}, "shares_at_the_fermi_level_percent": {"Rh 4d": 44, "In 5p": 29, "In 5s": 4, "Zn 3d": 2, "the rest": 22}, "states_at_the_fermi_level_per_eV_per_atom_of_its_element": {"Rh 4d": 0.5, "Zn 3d": 0.009, "In 5s": 0.041, "In 5p": 0.33}}, "structure": {"cell": {"a": 3.859, "c": 8.228}, "sites": [["Rh", "2a", 0, 0, 0], ["Zn", "2b", 0, 0, 0.5], ["Zn", "2c", 0, 0.5, 0.25], ["In", "2d", 0, 0.5, 0.75]], "relaxed_in": "r²SCAN", "starting_structure": "a calculated one from the Alexandria database"}, "ground_state": {"method": "r²SCAN", "program": "our DFT code", "energy_above_hull_meV_per_atom": 94, "magnetic_order": "none"}, "notes_on_the_results": {"notes": ["Within 1.5 eV of the Fermi level the density of states, per eV and atom and averaged over about 0.1 eV, is highest (0.94) at −1.25 eV. Within 1.5 eV of the Fermi level it is lowest (0.20) at +0.95 eV."]}, "run_times": {"this_property": ["Our DFT code, r²SCAN single point with density of states (4 atoms, 10×10×10 k-mesh, 19×19×19 k-mesh for the density of states): 28 s on 4 vCPUs (AMD EPYC)."]}}